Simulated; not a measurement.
{"formula": "CaIr2O6", "space_group": "Pnma", "property": "phonon spectrum", "method": {"name": "harmonic phonons by finite displacements in r²SCAN", "program": "Our DFT code for the forces and phonopy 4.13 for the interpolation, with our own scripts for the force constants and sums", "known_error": "In our tests on crystals that r²SCAN makes magnetic metals, the highest optical frequency at Γ, without any longitudinal shift, was typically 4% from the measured one and at worst 19% (12 crystals), but it gave a stable ferromagnet (hcp Co) a large imaginary mode in two programs."}, "notes": ["The force constants are from frozen waves at 8 distinct wavevectors, on a superlattice that is at least 10 Å across.", "The electrons are smeared by 0.15 eV, which weakens any anomaly that comes from the Fermi surface.", "The sums over the modes are given whether or not the crystal survives to each temperature, and leave out anharmonicity, thermal expansion, the electrons' part and the spins' part.", "The k-points can move a metal's low modes far: in our tests a denser mesh raised one by half in one metal, and made a large imaginary one real in another.", "The spectrum is that of this magnetic state, and weak moments that the real metal lacks could hide an instability.", "An instability that the Fermi surface causes between the calculated wavevectors could be missed, as could a weak one to a uniform strain.", "The Debye temperature is that of a Debye spectrum with the same mean frequency, and can lie far from the usual one, which rests on the sound waves.", "The dispersion's lines are in the reciprocal axes of the conventional cell, and run from Γ up to the wave that doubles the primitive cell. A point with * is interpolated, which is least sure for the lowest branches, and can make a real mode imaginary. Only the lowest and the highest modes are listed, and … stands for the rest.", "Wavevectors q are in the reciprocal axes of the conventional cell.", "The values leave out spin–orbit coupling.", "The remaining notes are on the crystal's structure and ground state.", "Without a U, r²SCAN can turn an insulating oxide or halide with moments into a metal.", "The magnetic orders were compared without spin–orbit coupling, which is strong on Ir, and can change which is lowest.", "r²SCAN can give a metal moments that are too large, or that the real one lacks, and can choose the wrong order."], "caution": "Some of these results are doubtful; see the notes after them.", "structure": {"cell": {"a": 10.926, "b": 7.276, "c": 5.285}, "sites": [["Ca", "4c", 0.0454, 0.25, 0.0398], ["Ir", "8d", 0.1386, 0.5013, 0.5593], ["O", "4c", 0.1461, 0.25, 0.4345], ["O", "4c", 0.3738, 0.25, 0.1861], ["O", "8d", 0.0237, 0.5428, 0.2731], ["O", "8d", 0.2143, 0.0653, 0.8777]], "relaxed_in": "r²SCAN", "starting_structure": "a guess, made by putting other elements into another crystal's structure, and relaxing or resizing it with learned potentials"}, "values": {"has_imaginary_modes": false, "highest_frequency_cm-1": 687, "optical_frequencies_at_gamma_cm-1": [76, 77, 78, 96, 112, 120, 121, 125, 138, 143, 156, 163, 163, 167, 172, 173, 174, 188, 193, 194, 194, 196, 199, 214, 217, 220, 221, 228, 229, 234, 240, 244, 248, 251, 256, 257, 261, 272, 276, 278, 279, 286, 288, 288, 306, 309, 311, 315, 327, 330, 333, 335, 339, 343, 348, 365, 377, 382, 383, 384, 396, 408, 409, 411, 423, 430, 441, 443, 448, 458, 464, 465, 472, 474, 487, 488, 497, 498, 508, 509, 511, 519, 524, 534, 546, 551, 566, 586, 589, 591, 597, 608, 627, 628, 628, 630, 633, 652, 656, 659, 669, 669, 674, 676, 677], "frequencies_at_zone_boundary_cm-1": {"q = (1/2, 0, 0)": [40, 40, 54, 54, 87, 87, 106, 106, 108, 108, 122, 122, 149, 149, 152, 152, 177, 177, 182, 182, 186, 186, 194, 194, 210, 210, 210, 210, 219, 219, 225, 225, 237, 237, 244, 244, 256, 256, 264, 264, 268, 268, 277, 277, 290, 290, 294, 294, 308, 308, 319, 319, 333, 333, 337, 337, 346, 346, 376, 376, 378, 378, 391, 391, 405, 405, 419, 419, 436, 436, 449, 449, 456, 456, 472, 472, 478, 478, 494, 494, 502, 502, 511, 511, 526, 526, 534, 534, 556, 556, 593, 593, 594, 594, 618, 618, 627, 627, 629, 629, 654, 654, 664, 664, 672, 672, 675, 675], "q = (0, 1/2, 0)": [58, 58, 67, 67, 108, 108, 124, 124, 129, 129, 133, 133, 149, 149, 151, 151, 161, 161, 173, 173, 179, 179, 191, 191, 198, 198, 205, 205, 222, 222, 225, 225, 229, 229, 252, 252, 259, 259, 277, 277, 285, 285, 286, 286, 289, 289, 302, 302, 322, 322, 330, 330, 332, 332, 336, 336, 349, 349, 361, 361, 387, 387, 392, 392, 405, 405, 420, 420, 428, 428, 432, 432, 438, 438, 456, 456, 483, 483, 489, 489, 503, 503, 505, 505, 535, 535, 554, 554, 576, 576, 577, 577, 604, 604, 612, 612, 650, 650, 655, 655, 658, 658, 664, 664, 685, 685, 685, 685], "q = (1/2, 0, 1/2)": [74, 74, 78, 78, 99, 99, 106, 106, 111, 111, 135, 135, 145, 145, 150, 150, 164, 164, 165, 165, 180, 180, 196, 196, 197, 197, 211, 211, 211, 211, 224, 224, 239, 239, 245, 245, 258, 258, 263, 263, 274, 274, 276, 276, 281, 281, 301, 301, 310, 310, 313, 313, 336, 336, 341, 341, 358, 358, 368, 368, 386, 386, 388, 388, 415, 415, 418, 418, 431, 431, 449, 449, 480, 480, 480, 480, 483, 483, 489, 489, 511, 511, 517, 517, 517, 517, 546, 546, 555, 555, 591, 591, 618, 618, 621, 621, 630, 630, 640, 640, 644, 644, 650, 650, 667, 667, 672, 672], "q = (0, 0, 1/2)": [75, 75, 96, 96, 100, 100, 104, 104, 118, 118, 126, 126, 130, 130, 154, 154, 164, 164, 167, 167, 185, 185, 191, 191, 200, 200, 206, 206, 214, 214, 224, 224, 234, 234, 244, 244, 261, 261, 266, 266, 272, 272, 278, 278, 284, 284, 298, 298, 307, 307, 323, 323, 328, 328, 353, 353, 353, 353, 369, 369, 385, 385, 388, 388, 413, 413, 420, 420, 429, 429, 458, 458, 470, 470, 472, 472, 485, 485, 497, 497, 509, 509, 511, 511, 524, 524, 545, 545, 555, 555, 593, 593, 615, 615, 625, 625, 632, 632, 638, 638, 645, 645, 649, 649, 667, 667, 672, 672], "q = (1/2, 1/2, 0)": [83, 83, 83, 83, 96, 96, 96, 96, 132, 132, 132, 132, 153, 153, 153, 153, 164, 164, 164, 164, 188, 188, 188, 188, 200, 200, 200, 200, 226, 226, 226, 226, 239, 239, 239, 239, 268, 268, 268, 268, 284, 284, 284, 284, 294, 294, 294, 294, 325, 325, 325, 325, 334, 334, 334, 334, 356, 356, 356, 356, 388, 388, 388, 388, 412, 412, 412, 412, 430, 430, 430, 430, 449, 449, 449, 449, 486, 486, 486, 486, 505, 505, 505, 505, 545, 545, 545, 545, 576, 576, 576, 576, 608, 608, 608, 608, 653, 653, 653, 653, 660, 660, 660, 660, 685, 685, 685, 685], "q = (1/2, 1/2, 1/2)": [89, 89, 89, 89, 120, 120, 120, 120, 133, 133, 133, 133, 139, 139, 139, 139, 161, 161, 161, 161, 181, 181, 181, 181, 204, 204, 204, 204, 226, 226, 226, 226, 247, 247, 247, 247, 258, 258, 258, 258, 284, 284, 284, 284, 292, 292, 292, 292, 317, 317, 317, 317, 342, 342, 342, 342, 367, 367, 367, 367, 393, 393, 393, 393, 416, 416, 416, 416, 431, 431, 431, 431, 457, 457, 457, 457, 501, 501, 501, 501, 512, 512, 512, 512, 539, 539, 539, 539, 570, 570, 570, 570, 628, 628, 628, 628, 645, 645, 645, 645, 655, 655, 655, 655, 685, 685, 685, 685], "q = (0, 1/2, 1/2)": [103, 103, 104, 104, 112, 112, 114, 114, 129, 129, 132, 132, 135, 135, 143, 143, 157, 157, 161, 161, 180, 180, 183, 183, 200, 200, 203, 203, 226, 226, 226, 226, 244, 244, 249, 249, 260, 260, 265, 265, 276, 276, 285, 285, 288, 288, 298, 298, 312, 312, 319, 319, 339, 339, 350, 350, 366, 366, 370, 370, 389, 389, 398, 398, 413, 413, 419, 419, 426, 426, 434, 434, 453, 453, 460, 460, 494, 494, 503, 503, 509, 509, 517, 517, 536, 536, 541, 541, 571, 571, 571, 571, 628, 628, 629, 629, 642, 642, 644, 644, 655, 655, 657, 657, 683, 683, 687, 687]}, "dispersion_cm-1": {"(ζ, 0, 0)": {"ζ = 0": [0, 0, 0, 76, 77, 78, 96, 112, 120, 121, 125, 138, 143, 156, 163, 163, 167, "…", 669, 669, 674, 676, 677], "ζ = 1/4*": [20, 27, 44, 59, 81, 86, 94, 114, 118, 121, 124, 133, 136, 145, 159, "…", 667, 670, 674, 675, 676], "ζ = 1/2": [40, 40, 54, 54, 87, 87, 106, 106, 108, 108, 122, 122, 149, 149, 152, 152, 177, 177, 182, 182, 186, 186, 194, 194, 210, 210, 210, 210, 219, 219, "…", 629, 629, 654, 654, 664, 664, 672, 672, 675, 675]}, "(0, ζ, 0)": {"ζ = 0": [0, 0, 0, 76, 77, 78, 96, 112, 120, 121, 125, 138, 143, 156, 163, 163, 167, "…", 669, 669, 674, 676, 677], "ζ = 1/4*": [30, 32, 73, 77, 92, 97, 100, 106, 116, 128, 136, 139, 139, 152, 156, 162, "…", 670, 670, 675, 679, 681], "ζ = 1/2": [58, 58, 67, 67, 108, 108, 124, 124, 129, 129, 133, 133, 149, 149, 151, 151, 161, 161, 173, 173, 179, 179, 191, 191, 198, 198, 205, 205, 222, 222, "…", 655, 655, 658, 658, 664, 664, 685, 685, 685, 685]}, "(0, 0, ζ)": {"ζ = 0": [0, 0, 0, 76, 77, 78, 96, 112, 120, 121, 125, 138, 143, 156, 163, 163, 167, "…", 669, 669, 674, 676, 677], "ζ = 1/4*": [43, 57, 76, 80, 84, 86, 93, 112, 114, 115, 125, 128, 148, 154, 155, "…", 663, 669, 670, 671, 675], "ζ = 1/2": [75, 75, 96, 96, 100, 100, 104, 104, 118, 118, 126, 126, 130, 130, 154, 154, 164, 164, 167, 167, 185, 185, 191, 191, 200, 200, 206, 206, 213, 213, "…", 638, 638, 645, 645, 649, 649, 667, 667, 672, 672]}}, "density_of_states": {"bin_width_cm-1": 40, "percent_of_modes": [0, 2, 6, 7, 8, 7, 9, 8, 7, 6, 6, 5, 7, 4, 3, 5, 8, 1]}, "mean_frequency_cm-1": 360, "mean_frequency_by_element_cm-1": {"Ca": 219, "Ir": 187, "O": 441}, "debye_temperature_of_the_mean_frequency_K": 691, "widest_gap_cm-1": 0, "zero_point_energy_meV_per_atom": 67.0, "vibrational_free_energy_meV_per_atom": {"50 K": 67, "100 K": 66, "200 K": 58, "298 K": 42, "600 K": -41, "1000 K": -206}, "vibrational_entropy_J_per_K_mol_atoms": {"50 K": 0.9, "100 K": 4.0, "200 K": 11.6, "298 K": 18.4, "600 K": 33.4, "1000 K": 45.5}, "isochoric_heat_capacity_J_per_K_mol_atoms": {"50 K": 2.3, "100 K": 7.1, "200 K": 14.9, "298 K": 19.1, "600 K": 23.2, "1000 K": 24.3}, "isochoric_specific_heat_at_298_K_J_per_g_K": 0.329, "mean_on_site_force_constant_N_per_m": {"Ca": 122, "Ir": 549, "O": 205}, "rms_displacement_along_one_axis_at_298_K_Å": {"Ca": 0.075, "Ir": 0.052, "O": 0.075}, "rms_displacement_along_one_axis_at_0_K_Å": {"Ca": 0.046, "Ir": 0.025, "O": 0.054}, "rms_displacement_by_axis_at_298_K_Å": {"Ca": {"a": 0.082, "b": 0.072, "c": 0.069}, "Ir": {"a": 0.052, "b": 0.051, "c": 0.054}, "O": {"a": 0.077, "b": 0.073, "c": 0.075}}}, "ground_state": {"method": "r²SCAN", "program": "our DFT code", "energy_above_hull_meV_per_atom": 4, "magnetic_order": "antiferromagnetic"}, "notes_on_the_results": {"notes": ["The zone's boundary is listed only where a wave doubles the cell. The softest mode there has 76% of its kinetic energy on Ir and 17% on O, and moves the atoms mostly along b.", "The spectrum has no gap wider than 6 cm⁻¹.", "It's calculated as a metal, without LO–TO splitting, so if the real crystal has a gap, the top of each band of modes may be too low.", "The forces are those of its calculated antiferromagnetic order at 0 K.", "The remaining notes are on the crystal's structure and ground state.", "An estimate puts this formula's other structure higher. It rests on a stored DFT result in VASP's r²SCAN, shifted by a fit to the scale of our DFT code's r²SCAN. Only the shift depends on a structure that a learned potential relaxed.", "Spin–orbit coupling takes the ground state's density of states at the Fermi level from 0.28 to 0.50 per eV per atom.", "By the formula's charges, its Ir has four 5d electrons, and in an octahedron spin–orbit coupling usually leaves such an ion with no moment (J = 0). So the real crystal may well have no moments on Ir, and no order of them. In our tests K₂OsBr₆ and Ba₂YIrO₆ kept their moments even with the coupling, though both are really non-magnetic (Warzanowski et al., doi:10.1103/PhysRevB.108.125120, 2023; and Hammerath et al., arXiv:1707.06027, 2017).", "Spin–orbit coupling takes the ground state's largest spin moment from 0.58 to 0.34 μB."]}, "run_times": {"this_property": ["Our DFT code, r²SCAN single point, 132 runs (spin-polarised): from 57 s (36 atoms, 96 k-points) to 4.2 min (72 atoms, 48 k-points) on 16 vCPUs, summing to 6.0 h.", "phonopy, phonon spectrum and thermal properties from given force constants (36 atoms): 3 s on 4 vCPUs (AMD EPYC).", "phonopy, phonon density of states from given force constants (36 atoms): 2 s on 4 vCPUs (AMD EPYC).", "phonopy, phonon dispersion from given force constants (36 atoms): 2 s on 4 vCPUs (AMD EPYC).", "Together these used 97 vCPU-hours."]}}